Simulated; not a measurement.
{"material": "Hf₂Si on ZnO(10-10)", "family": "contacts to zinc oxide and gallium oxide", "design": {"semiconductor": "ZnO", "face": "(10-10)", "contact": "Hf2Si"}, "name": "Hf₂Si on ZnO(10-10)", "semiconductor": "ZnO", "semiconductor_face": "(10-10)", "contact": "Hf2Si", "contact_structure": "CuAl₂ type", "contact_space_group": "I4/mcm", "spin": "none, so any magnetic order is left out", "terminating_element": null, "segregated_element": null, "method": "Periodic cells of alternating semiconductor and contact, each with two interfaces and its own orientation of the contact, which takes the strain. The learned potential PET-MAD chose each cell's endings and arrangement. Our DFT code then relaxed all but the semiconductor's middle in r²SCAN (PAW, 480 eV). A barrier joins r²SCAN's Fermi level to the bulk's HSE06 band edges through the electrostatic potential in that middle, with spin–orbit coupling in the valence edge. It and the interface energy are means of the cell's two interfaces. The interface energy is against the bulk semiconductor and the strained contact, whose strain energy is the learned potential's, at the chemical potentials given, which are in the middle of any range that is left free, and against the pure element for any added atoms. That with no reservoir has each cell at the potentials that favour it least, of those that the two crystals allow. A relaxation has settled once its forces are under 0.12 eV/Å and the next step promises under 0.03 eV, or once they are under 0.35 eV/Å and two steps have gained under 0.03 eV.", "check_against_measurements": {"summary": "This method failed its comparison with measurements on such contacts. Against published electron barriers of 28 contacts on ZnO and β-Ga₂O₃, it was 0.57 eV off (root mean square), and 0.28 eV too low on average. The difference between two contacts was 0.75 eV off, which is worse than the 0.25 eV of predicting none, as it makes barriers vary with the metal far more than measured ones do. Compounds and interface energies are unchecked. That comparison came before the search was made to favour stoichiometric faces, and a rerun of most of its cases was still worse than predicting none. The calculated gaps of ZnO and β-Ga₂O₃ are only 2.50 and 4.19 eV, against a measured 3.35 (as quoted in Allen's thesis, University of Canterbury, 2008) and 4.88 (as quoted by Mock et al., Physical Review B 96, 245205, 2017), so hole barriers are probably too low. So these values are this method's, and aren't known to be a real contact's.", "properties": {}}, "notes": ["every interface is clean and at 0 K; the search lets the outer 3 to 4 Å of each crystal mix, which for a reactive metal can take up most or all of the contact, as that may be only 11 Å thick", "the search is short and can miss the lowest arrangement, and the barriers have no image lowering or band bending", "the k-mesh is shifted to leave out the zone's centre, so states at a band's very edge aren't sampled; a negative barrier means that the Fermi level lies in the band, and its size is rough", "VASP supplied the band edges' small steps from the k-mesh to the true extrema, and the spin–orbit shift", "in choosing the cells, any more or less O than a stoichiometric face has was priced at whichever end of the semiconductor's range of chemical potentials favours it least"], "caution": "Some of these results are doubtful; see the notes after them.", "electron_barrier_eV": -0.13, "hole_barrier_eV": 2.63, "hse06_band_gap_eV": 2.5, "interface_energy_J_per_m2": -3.39, "interface_energy_with_no_reservoir_J_per_m2": -0.89, "values_are": "means over the cells", "cells_without_a_result": 0, "barrier_standard_error_eV": 0.44, "barrier_standard_error_is": "from the difference between a cell's two interfaces", "chemical_potentials_against_the_elements_eV": {"Zn": -1.64, "O": -1.64, "Hf": -0.59, "Si": -1.18}, "cells": [{"contact_face": "(100)", "contact_strains_percent": [1.1, -1.2], "area_angstrom2": 33.8, "formula": "Hf16O35Si6Zn30", "electron_barrier_eV": -0.13, "hole_barrier_eV": 2.63, "interface_energy_J_per_m2": -3.39, "rough_electron_barriers_at_the_semiconductors_upper_and_lower_faces_from_the_field_in_its_middle_eV": [0.31, -0.58], "k_mesh": [6, 4, 1], "largest_force_eV_per_angstrom": 0.079, "relaxation_settled": true, "thickest_mixed_layer_angstrom": 2.3, "contact_atoms": 22, "contact_atoms_over_3.6_angstrom_from_the_semiconductors": 8, "structure_from_the_learned_potential": {"lattice_angstrom": [[0.0, 5.226, 0.0], [-6.478, 0.0, 0.0], [1.253, -2.279, 35.605]], "species": ["Hf", "Hf", "Si", "Si", "O", "Hf", "Hf", "O", "Hf", "O", "O", "O", "Zn", "Zn", "O", "O", "Zn", "Zn", "O", "O", "Zn", "Zn", "O", "O", "Zn", "Zn", "Zn", "O", "Zn", "O", "Zn", "O", "Zn", "O", "Zn", "O", "Zn", "O", "Zn", "O", "Zn", "O", "Zn", "O", "Zn", "O", "Zn", "O", "Zn", "O", "Zn", "O", "Zn", "O", "Zn", "O", "Zn", "O", "Zn", "Zn", "O", "O", "O", "Zn", "Zn", "O", "Zn", "Zn", "O", "Hf", "O", "Hf", "O", "O", "Hf", "Hf", "Hf", "Si", "Si", "Hf", "Hf", "Hf", "Hf", "Si", "Si", "Hf", "Hf"], "cartesian_positions_angstrom": [[-3.706, 2.702, -16.11], [-1.705, 0.061, -16.013], [-5.93, 4.016, -15.088], [-5.937, 1.41, -15.063], [-2.734, 1.447, -14.604], [-3.897, 5.165, -13.87], [-1.569, 2.924, -13.796], [-3.374, 3.472, -12.81], [-5.097, 2.554, -12.192], [-0.566, 2.795, -12.116], [-4.541, 0.666, -12.032], [-4.878, 3.159, -10.292], [-4.808, 5.167, -10.127], [-1.617, 4.668, -9.776], [-0.033, 0.589, -9.4], [-3.16, 0.608, -9.332], [-2.965, 2.592, -9.359], [-0.288, 2.569, -9.355], [-6.475, 3.222, -7.49], [-3.254, 3.224, -7.477], [-6.458, 5.203, -7.432], [-3.248, 5.204, -7.399], [-1.607, 0.624, -6.548], [-4.862, 0.625, -6.534], [-4.864, 2.608, -6.538], [-1.623, 2.612, -6.52], [-4.859, -0.004, -4.641], [-4.859, 3.245, -4.682], [-1.618, 0.005, -4.65], [-1.62, 3.251, -4.678], [0.0, 2.62, -3.74], [0.0, 0.64, -3.74], [-3.239, 2.62, -3.74], [-3.239, 0.64, -3.74], [-3.239, 0.008, -1.87], [-3.239, 3.253, -1.87], [0.0, 0.008, -1.87], [0.0, 3.253, -1.87], [-4.858, 2.62, -0.935], [-4.858, 0.64, -0.935], [-1.619, 2.62, -0.935], [-1.619, 0.64, -0.935], [-1.619, 0.008, 0.935], [-1.619, 3.253, 0.935], [-4.858, 0.008, 0.935], [-4.858, 3.253, 0.935], [-3.239, 2.62, 1.87], [-3.239, 0.64, 1.87], [0.0, 2.62, 1.87], [0.0, 0.64, 1.87], [0.0, 0.008, 3.74], [0.0, 3.253, 3.74], [-3.239, 0.008, 3.74], [-3.239, 3.253, 3.74], [-1.621, 2.623, 4.666], [-1.641, 0.642, 4.678], [-4.856, 2.631, 4.663], [-4.84, 0.653, 4.648], [-4.775, 5.237, 6.476], [-1.694, 5.242, 6.532], [-1.665, 3.268, 6.547], [-4.792, 3.264, 6.566], [-6.459, 0.761, 7.126], [-3.224, 2.582, 7.503], [-6.43, 2.767, 7.568], [-3.268, 0.612, 7.689], [-6.359, 0.282, 8.963], [-3.813, 0.088, 9.564], [-2.951, 3.248, 9.602], [-1.0, 3.131, 10.068], [-5.78, 2.465, 11.164], [-3.776, 2.938, 11.587], [-1.85, 1.988, 11.614], [-0.981, 4.518, 11.63], [-5.669, 0.416, 11.71], [-2.431, 0.364, 12.884], [-0.42, 2.943, 13.07], [-4.656, 4.302, 13.937], [-4.619, 1.682, 13.994], [-0.41, 0.424, 15.067], [-2.458, 3.05, 15.102], [-3.647, 0.4, 16.221], [-5.68, 3.023, 16.212], [-1.423, 1.724, 17.306], [-1.415, 4.327, 17.322], [-5.654, 0.424, 18.31], [-3.681, 3.028, 18.301]]}, "structure_relaxed_in_r2scan": {"lattice_angstrom": [[0.0, 5.226, 0.0], [-6.478, 0.0, 0.0], [1.218, -2.266, 35.527]], "species": ["Hf", "Hf", "Si", "Si", "O", "Hf", "Hf", "O", "Hf", "O", "O", "O", "Zn", "Zn", "O", "O", "Zn", "Zn", "O", "O", "Zn", "Zn", "O", "O", "Zn", "Zn", "Zn", "O", "Zn", "O", "Zn", "O", "Zn", "O", "Zn", "O", "Zn", "O", "Zn", "O", "Zn", "O", "Zn", "O", "Zn", "O", "Zn", "O", "Zn", "O", "Zn", "O", "Zn", "O", "Zn", "O", "Zn", "O", "Zn", "Zn", "O", "O", "O", "Zn", "Zn", "O", "Zn", "Zn", "O", "Hf", "O", "Hf", "O", "O", "Hf", "Hf", "Hf", "Si", "Si", "Hf", "Hf", "Hf", "Hf", "Si", "Si", "Hf", "Hf"], "cartesian_positions_angstrom": [[-3.709, 2.682, -16.032], [-1.69, 0.095, -15.933], [-5.94, 4.032, -15.022], [-5.955, 1.423, -14.944], [-2.749, 1.508, -14.501], [-3.869, 5.189, -13.822], [-1.531, 2.945, -13.72], [-3.368, 3.5, -12.772], [-5.106, 2.568, -12.225], [-0.559, 2.884, -12.004], [-4.515, 0.697, -11.98], [-4.859, 3.152, -10.264], [-4.798, 5.164, -10.148], [-1.624, 4.67, -9.782], [-0.036, 0.589, -9.398], [-3.157, 0.626, -9.31], [-3.02, 2.611, -9.374], [-0.263, 2.573, -9.419], [-6.476, 3.217, -7.504], [-3.258, 3.227, -7.462], [-6.462, 5.201, -7.457], [-3.242, 5.208, -7.408], [-1.601, 0.623, -6.539], [-4.867, 0.618, -6.534], [-4.874, 2.603, -6.552], [-1.62, 2.612, -6.544], [-4.86, -0.006, -4.651], [-4.86, 3.243, -4.68], [-1.617, 0.001, -4.657], [-1.619, 3.247, -4.68], [0.0, 2.62, -3.74], [0.0, 0.64, -3.74], [-3.239, 2.62, -3.74], [-3.239, 0.64, -3.74], [-3.239, 0.008, -1.87], [-3.239, 3.253, -1.87], [0.0, 0.008, -1.87], [0.0, 3.253, -1.87], [-4.858, 2.62, -0.935], [-4.858, 0.64, -0.935], [-1.619, 2.62, -0.935], [-1.619, 0.64, -0.935], [-1.619, 0.008, 0.935], [-1.619, 3.253, 0.935], [-4.858, 0.008, 0.935], [-4.858, 3.253, 0.935], [-3.239, 2.62, 1.87], [-3.239, 0.64, 1.87], [0.0, 2.62, 1.87], [0.0, 0.64, 1.87], [0.0, 0.008, 3.74], [0.0, 3.253, 3.74], [-3.239, 0.008, 3.74], [-3.239, 3.253, 3.74], [-1.62, 2.619, 4.686], [-1.642, 0.641, 4.664], [-4.856, 2.627, 4.687], [-4.838, 0.652, 4.633], [-4.771, 5.225, 6.476], [-1.686, 5.236, 6.542], [-1.672, 3.269, 6.549], [-4.786, 3.257, 6.573], [-6.45, 0.758, 7.077], [-3.217, 2.59, 7.547], [-6.442, 2.738, 7.566], [-3.267, 0.615, 7.683], [-6.41, 0.414, 8.953], [-3.839, 0.05, 9.526], [-2.947, 3.325, 9.617], [-0.991, 3.201, 10.082], [-5.774, 2.517, 11.203], [-3.761, 2.956, 11.638], [-1.85, 2.028, 11.628], [-0.963, 4.545, 11.685], [-5.676, 0.468, 11.711], [-2.436, 0.38, 12.903], [-0.452, 2.967, 13.113], [-4.679, 4.333, 13.97], [-4.628, 1.697, 14.019], [-0.426, 0.452, 15.1], [-2.479, 3.072, 15.122], [-3.667, 0.417, 16.248], [-5.722, 3.028, 16.257], [-1.46, 1.744, 17.323], [-1.442, 4.355, 17.338], [-5.696, 0.444, 18.309], [-3.701, 3.077, 18.314]]}}], "notes_on_the_results": {"notes": ["in cell 1 one or more of the contact's atoms have at least four O neighbours, as in their oxide, which the mixed layer's thickness can miss; the barrier is that of this reacted interface", "in cell 1 the two interfaces together hold much more O than the semiconductor's formula gives, as the search could add and remove atoms; a real contact with less O to draw on could have another barrier", "at electron barriers under 0.37 eV the Fermi level is inside r²SCAN's own conduction band, whose electrons may hold the barrier up", "in its cell the two crystals have mixed, so the interface isn't abrupt: the barrier there is that of the mixed layer found, and not of the contact's own crystal and face, and the interface energy includes the heat of that reaction, as far as this thin cell and short search let it go", "the search could add or remove atoms at the chemical potentials given, as if from a reservoir, and the interface energy includes what that gained; had the two crystals been their only source, with pure elements left over, the same cells would give −0.89 J/m², or less if those elements reacted in turn"]}, "run_times": ["structure search with the learned potential PET-MAD, 2 runs (87 to 128 atoms): 271 to 411 s each on 16 vCPUs (AMD EPYC).", "r²SCAN relaxation in our DFT code (87 atoms): 172 s on 16 vCPUs (Intel Xeon).", "r²SCAN single point in our DFT code (87 atoms): 273 s on 16 vCPUs (Intel Xeon)."]}